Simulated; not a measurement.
{"formula": "Pt2IrO6", "space_group": "C2/m", "property": "lattice thermal conductivity", "of": {"temperature_K": 300}, "method": {"name": "the phonons' Boltzmann equation with three-phonon, four-phonon and isotope scattering but none by spins, and wave-like tunnelling between branches, on forces from r²SCAN+rVV10", "program": "The DFT code, phono3py 4.13 and FourPhonon 1.3, with our own scripts for the force constants", "known_error": "In our test of r²SCAN+rVV10 near 300 K on 14 crystals of layers or chains, and none of molecules, it was typically a factor of 1.4 from the measured value, and mostly too high. None of those was a metal or a magnet, or held hydrogen."}, "notes": ["The conductivity is a mean over directions, for the perfect lattice as it is at 0 K, whether or not that survives to this temperature.", "The force constants were fitted to the forces in 76 randomly displaced supercells, with Born charges found by perturbation theory with PBEsol+U, on the crystal as relaxed in that, with a U of 2.5 eV on Ir.", "Across weak bonds the value is the least sure: in three layered crystals, other random supercells moved it by 11 to 24%, and the ratio of the best direction to the worst by up to 37%.", "The strongest bonds set the cubic forces' share, which says little of a loosely held atom.", "The carriers' medians are weighted by the heat that each mode carries, and that of the free path needn't be the product of the other two. These medians follow whichever modes still carry the heat, so more scattering can raise them.", "The carriers' speed along a direction is only its part that way, and the figures that name no direction are of the mean.", "Branches are counted from the lowest at each wavevector.", "The phonons' mesh has 810 wavevectors, and a listed mode's share of the heat is that of all its equivalent wavevectors together. The modes nearest Γ also stand for the longer waves that the mesh misses, so their shares, and those of the lowest frequencies, depend on the mesh.", "The grains' walls are taken to scatter every phonon. The values by axis within one grain include tunnelling.", "The crystal is taken as perfectly ordered, and any mixing of its elements on one kind of site, as in a solid solution, would usually lower the conductivity, and greatly if their masses differ widely.", "The heat capacity and the diffusivity too are the vibrations' alone.", "Wavevectors q are in the reciprocal axes of the conventional cell.", "The values leave out spin–orbit coupling.", "The remaining notes are on the crystal's structure and ground state.", "Without a U, the gap in r²SCAN+rVV10 of a compound with moments on an open d shell can be several times too narrow.", "The magnetic orders were compared without spin–orbit coupling, which is strong on Ir, and can change which is lowest.", "r²SCAN+rVV10 can choose the wrong magnetic order, or give one to a crystal that really has none."], "caution": "Some of these results are doubtful; see the notes after them.", "structure": {"cell": {"a": 12.283, "b": 3.119, "c": 5.494, "beta": 91.63}, "sites": [["Pt", "4i", 0.3332, 0, 0.6662], ["Ir", "2a", 0, 0, 0], ["O", "4i", 0.1602, 0, 0.0993], ["O", "4i", 0.1722, 0, 0.5703], ["O", "4i", 0.492, 0, 0.7689]], "relaxed_in": "r²SCAN+rVV10", "starting_structure": "a calculated one from the Alexandria database"}, "values": {"conductivity_W_per_m_K": 110, "conductivity_by_axis_W_per_m_K": {"a": 99, "b": 140, "c": 78}, "principal_conductivities_W_per_m_K": [4.4, 140, 180], "isotopically_pure_conductivity_W_per_m_K": 110, "conductivity_in_100_nm_grains_W_per_m_K": 44, "conductivity_by_axis_within_one_100_nm_grain_W_per_m_K": {"a": 36, "b": 65, "c": 29}, "frequency_below_which_heat_is_carried_in_100_nm_grains_cm-1": {"50%": 135, "90%": 227}, "percent_of_heat_by_the_lowest_three_branches_in_100_nm_grains": 33, "lattice_thermal_diffusivity_mm2_per_s": 43, "isochoric_heat_capacity_MJ_per_m3_K": 2.51, "heat_carriers": {"median_free_path_nm": 150, "median_speed_km_per_s": 4.0, "median_lifetime_ps": 36, "percent_of_heat_capacity_that_carries_half_the_heat": 5.6}, "heat_carriers_along_the_best_direction": {"median_speed_km_per_s": 3.7, "median_lifetime_ps": 38, "percent_of_heat_capacity_that_carries_half_the_heat": 2.6}, "heat_carriers_along_the_worst_direction": {"median_speed_km_per_s": 1.0, "median_lifetime_ps": 68, "percent_of_heat_capacity_that_carries_half_the_heat": 0.41}, "frequency_below_which_heat_is_carried_cm-1": {"50%": 118, "90%": 205}, "percent_of_heat_by_frequency_cm-1": {"0 to 25": 2, "25 to 50": 12, "50 to 75": 13, "75 to 100": 14, "100 to 125": 13, "125 to 150": 13, "150 to 175": 12, "175 to 200": 9, "200 to 225": 6, "225 to 250": 2, "over 250": 3}, "percent_of_heat_by_branch": {"1": 8, "2": 15, "3": 18, "4": 14, "5": 12, "6": 13, "7 to 27": 21}, "modes_that_carry_the_most_heat": [{"branch": 3, "at": "q = (0, 0, 1/9)", "equivalent_wavevectors": 2, "frequency_cm-1": 29, "speed_km_per_s": 5.9, "lifetime_ps": 430, "percent_of_heat": 2.3}, {"branch": 3, "at": "q = (1/3, 0, 0)", "equivalent_wavevectors": 2, "frequency_cm-1": 43, "speed_km_per_s": 5.9, "lifetime_ps": 220, "percent_of_heat": 1.7}, {"branch": 3, "at": "q = (1/3, 1/15, 0)", "equivalent_wavevectors": 4, "frequency_cm-1": 60, "speed_km_per_s": 5.9, "lifetime_ps": 77, "percent_of_heat": 0.9}, {"branch": 2, "at": "q = (0, 1/15, 0)", "equivalent_wavevectors": 2, "frequency_cm-1": 26, "speed_km_per_s": 3.7, "lifetime_ps": 360, "percent_of_heat": 0.8}, {"branch": 4, "at": "q = (1/3, 1/15, 1/9)", "equivalent_wavevectors": 4, "frequency_cm-1": 82, "speed_km_per_s": 6.1, "lifetime_ps": 66, "percent_of_heat": 0.7}, {"branch": 3, "at": "q = (1/3, 0, 1/9)", "equivalent_wavevectors": 2, "frequency_cm-1": 70, "speed_km_per_s": 6.1, "lifetime_ps": 110, "percent_of_heat": 0.7}, {"branch": 2, "at": "q = (0, 0, 1/9)", "equivalent_wavevectors": 2, "frequency_cm-1": 16, "speed_km_per_s": 3.3, "lifetime_ps": 350, "percent_of_heat": 0.6}, {"branch": 3, "at": "q = (0, 1/15, 1/9)", "equivalent_wavevectors": 4, "frequency_cm-1": 51, "speed_km_per_s": 5.9, "lifetime_ps": 54, "percent_of_heat": 0.5}], "heat_capacity_weighted_anharmonic_linewidth_percent_of_frequency": 0.27, "cubic_forces_at_classical_thermal_displacements_percent_of_harmonic": 12, "four_phonon_percent_of_heat_carrying_phonons_scattering": 6, "tunnelling_percent_of_conductivity": 0}, "ground_state": {"method": "r²SCAN+rVV10", "program": "dft", "energy_above_hull_meV_per_atom": 161, "magnetic_order": "antiferromagnetic"}, "notes_on_the_results": {"notes": ["Those differ slightly, which adds to the error of any difference between the runs, and can by itself fail a check.", "The direction of the lowest principal value lies 41° from c.", "The forces are those of the antiferromagnetic state that was calculated, at 0 K. Its spins then have less symmetry than the crystal, so the fit averages the force constants over their domains, and misses the harmonic forces by 2.4%. Heat that the spins carry is left out, and so is their scattering of phonons. That scattering would lower the lattice's part, above all where the spins are disordered. In our test at 300 K, MnF₂, MnO and MnTe, and NiO and Fe₂O₃ with a U, came out at 0.7 to 1.4 times their measured conductivities, but Cr₂O₃ at 3.4 times.", "The conductivity would be 8% higher without four-phonon scattering, and 9% lower in the relaxation-time approximation.", "Our own correction for the longest sound waves, which phono3py's mesh samples poorly, gives 5% of the conductivity.", "By the fitted force constants, the lowest optical mode at Γ is 95 cm⁻¹, with 59% of its kinetic energy on Ir, 29% on Pt and 13% on O; and the lowest mode of the waves that double the cell, at q = (1, 0, 1/2), is 33 cm⁻¹, moving the atoms mostly along b, with 59% of its kinetic energy on Pt, 28% on Ir and 14% on O. Under 40 cm⁻¹ the fit can be off by tens of cm⁻¹, and can hide a weak instability. A mode can be low because its atoms are heavy, so these shares needn't show which atom is held most loosely.", "A separate calculation of its harmonic spectrum, by frozen waves, found no imaginary mode at its own wavevectors."]}, "run_times": {"this_property": ["Drawing of randomly displaced supercells: 2 s on 4 vCPUs (Intel Xeon).", "r²SCAN+rVV10 single point, 81 runs (spin-polarised): from 35 s (54 atoms, 36 k-points) to 5.8 min (90 atoms, 48 k-points) on 16 vCPUs, summing to 2.3 h.", "r²SCAN+rVV10 single point (54 atoms, 24 k-points, spin-polarised): 4.8 min on 16 vCPUs (AMD EPYC).", "PBEsol+U single point, 10 runs (18 atoms, spin-polarised): from 17 s (3×3×3 k-mesh, light settings) to 34 s (48 k-points) on 4 vCPUs (Intel Xeon), summing to 4.2 min.", "PBEsol+U single point (18 atoms, 192 k-points, spin-polarised): 13 s on 16 vCPUs (AMD EPYC).", "PBEsol+U search for the lowest filling of the orbitals, 2 runs (18 atoms, spin-polarised, light settings): 24 s (12 k-points) and 39 s (18 k-points) on 4 vCPUs (Intel Xeon).", "PBEsol+U relaxation, 3 runs (18 atoms, spin-polarised): from 20 s (180 k-points, 2 steps) to 29 s (100 k-points, 2 steps) on 16 vCPUs, summing to 70 s.", "PBEsol+U single point with band energies, 3 runs (18 atoms, 180 k-points, spin-polarised): from 16 s (bands at 30 k-points) to 59 s (bands at 302 k-points) on 16 vCPUs, summing to 96 s.", "PBEsol+U DFPT permittivity and Born charges with their ground state (18 atoms, 180 k-points, further k-points of its own for the field's response, spin-polarised): 4.5 min on 16 vCPUs (AMD EPYC).", "phono3py and FourPhonon, phonon Boltzmann transport with three-phonon scattering and randomly sampled four-phonon processes, after a fit of force constants to given forces (9 atoms, 810 three-phonon q-points): 4.3 min on 16 vCPUs (AMD EPYC).", "Together these used 42 vCPU-hours."]}}